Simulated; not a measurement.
{"formula": "PrMn7O12", "space_group": "C2/m", "property": "band gap", "method": {"name": "HSE06, without phonons or spin–orbit coupling", "program": "our DFT code", "known_error": "In our tests HSE06 and r²SCAN disagreed on which magnets are half-metals, as on Co₂MnSi and Co₂FeSi, and we have no test of one spin's gap against measurement."}, "notes": ["HSE06 exaggerates a metal's splitting of the spins, and can make a half-metal of one that really has no such gap, or no moments.", "The calculation keeps the crystal's symmetry, so it could miss a gap that needs orbitals or charges to order, or atoms to pair.", "The remaining notes are on the crystal's structure and ground state.", "The crystal's structure is within 0.1 Å of space group Im-3.", "Pr is calculated as trivalent, with its 4f electrons held in the core, so their moment and levels are left out. Its PAW file is pslibrary's, regenerated with an added f projector that was set by agreement with VASP.", "r²SCAN+U can choose the wrong magnetic order, or give one to a crystal that really has none."], "caution": "The crystal's structure or ground state is in some doubt; see the notes after the results.", "values": {"band_gap_eV": 0.0, "gap_of_one_spin_eV": 4.82, "sizes_of_the_largest_moments_within_atomic_spheres_μB": {"Mn": 3.49}}, "structure": {"cell": {"a": 10.568, "b": 7.463, "c": 7.473, "beta": 134.81}, "sites": [["Pr", "2a", 0, 0, 0], ["Mn", "2b", 0, 0.5, 0], ["Mn", "2c", 0, 0, 0.5], ["Mn", "2d", 0, 0.5, 0.5], ["Mn", "4e", 0.25, 0.25, 0], ["Mn", "4f", 0.25, 0.25, 0.5], ["O", "4i", 0.1732, 0, 0.8662], ["O", "4i", 0.1765, 0, 0.4851], ["O", "8j", 0.0057, 0.3083, 0.8308], ["O", "8j", 0.1917, 0.3247, 0.6922]], "relaxed_in": "r²SCAN+U (U = 1.7 eV on Mn)", "starting_structure": "a calculated one from the Materials Project"}, "ground_state": {"method": "r²SCAN+U", "program": "our DFT code", "energy_above_hull_meV_per_atom": 12, "band_gap_eV": 0.0, "magnetic_order_without_4f_moments": "ferromagnetic", "kind_of_order_is_decided_in_this_method": false}, "notes_on_the_results": {"notes": ["It is a half-metal in HSE06: the minority spin has a gap of 4.82 eV, with the Fermi level about 2.7 eV above the gap's lower edge.", "In r²SCAN+U it is a half-metal too.", "The remaining notes are on the crystal's structure and ground state.", "The crystal comes out as a metal with its U, which suits insulators: a U favours moments, and an order of charges or orbitals that would open a gap can be missed."]}, "run_times": {"this_property": ["Our DFT code, HSE06 single point with band energies, 2 runs (20 atoms, 100 k-points, bands at 10 k-points, spin-polarised): 24 to 27 min each on 16 vCPUs (AMD EPYC).", "Our DFT code, PBEsol+U single point, 6 runs (20 atoms, 16 k-points, spin-polarised): 12 to 21 s each on 4 vCPUs (AMD EPYC), summing to 1.7 min.", "Our DFT code, PBEsol+U search for the lowest filling of the orbitals (20 atoms, 16 k-points, spin-polarised, light settings): 1.8 min on 4 vCPUs (AMD EPYC).", "Together these used 14 vCPU-hours."]}}